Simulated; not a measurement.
{"formula": "Ni6ZnAl", "space_group": "P4/mmm", "property": "electric field gradients and quadrupole couplings", "method": {"name": "r²SCAN", "program": "our DFT code", "known_error": "In our tests on 74 crystals, none a known magnet or with a U, 83 quadrupole couplings lay typically 10% from the measured ones, but small ones can be far off, and in four salts with nearly degenerate d orbitals Fe's Mössbauer splittings were mostly 1.6 to 3 times too large."}, "notes": ["The gradients are for atoms at rest. Vzz is the tensor's principal value of largest size. A coupling is the size of eQVzz/h, for the isotope's tabulated quadrupole moment Q (Stone, IAEA, INDC(NDS)-0833, 2021). A site's number counts its element's sites in the structure's order.", "The gradients are those of the magnetic state, whose order, uneven filling of the orbitals or slight distortion can give a site a gradient or an asymmetry that the structure's symmetry forbids. Where it makes a site's atoms differ, the largest is given. An NQR line leaves out the hyperfine field of that order, which would split it.", "The remaining notes are on the crystal's structure and ground state.", "r²SCAN can give a metal moments that are too large, or that the real one lacks, and can choose the wrong order."], "caution": "Some of these results are doubtful; see the notes after them.", "values": {"sites": {"Ni1": {"Vzz_1e21_V_per_m2": 0.2, "asymmetry": 0.0, "isotope": "61Ni", "quadrupole_coupling_size_MHz": 0.779, "highest_NQR_line_MHz": 0.39}, "Ni2": {"Vzz_1e21_V_per_m2": -1.69, "asymmetry": 0.0, "isotope": "61Ni", "quadrupole_coupling_size_MHz": 6.61, "highest_NQR_line_MHz": 3.31}, "Ni3": {"Vzz_1e21_V_per_m2": -0.64, "asymmetry": 0.01, "isotope": "61Ni", "quadrupole_coupling_size_MHz": 2.52, "highest_NQR_line_MHz": 1.26}, "Zn": {"Vzz_1e21_V_per_m2": 0.35, "asymmetry": 0.0, "isotope": "67Zn", "quadrupole_coupling_size_MHz": 1.04, "highest_NQR_line_MHz": 0.312}, "Al": {"Vzz_1e21_V_per_m2": -0.18, "asymmetry": 0.0, "Vzz_axis": "along c", "isotope": "27Al", "quadrupole_coupling_size_MHz": 0.63, "highest_NQR_line_MHz": 0.189}}}, "structure": {"cell": {"a": 3.528, "c": 7.067}, "sites": [["Ni", "1a", 0, 0, 0], ["Ni", "1b", 0, 0, 0.5], ["Ni", "4i", 0, 0.5, 0.2511], ["Zn", "1c", 0.5, 0.5, 0], ["Al", "1d", 0.5, 0.5, 0.5]], "relaxed_in": "r²SCAN", "starting_structure": "a calculated one from the Alexandria database"}, "ground_state": {"method": "r²SCAN", "program": "our DFT code", "energy_above_hull_meV_per_atom": 11, "magnetic_order": "ferromagnetic"}, "notes_on_the_results": {"notes": ["By Löwdin's projections, Al's p orbital along the axis of Vzz holds 0.91 electrons, and the two across it 0.86 each on average. These counts move charge from anions to cations, so they compare only between sites with like neighbours, and to about 0.03 electron. In our tests an imbalance of under 0.2 electron followed the gradient poorly.", "The gradient at Ni1, Ni2 and Ni3 is less sure than the known error says. In our repeats of gradients over 0.3 × 10²¹ V/m² that passed our other checks, our DFT code's and VASP's sizes differed by over a quarter at 17 of 48 sites of Ni and 12 of 44 of Ir, against 4% of all others.", "At Ni1, Ni2, Ni3 and Zn, a coarser mesh of k-points may change the gradient by up to a quarter, or by 0.04 × 10²¹ V/m² where it is small."]}, "run_times": {"this_property": ["Our DFT code, r²SCAN single point with electric field gradients, 2 runs (8 atoms, spin-polarised): 39 s (2,028 k-points) and 75 s (4,536 k-points) on 16 vCPUs (AMD EPYC).", "Our DFT code, r²SCAN single point (8 atoms, 968 k-points, spin-polarised): 67 s on 4 vCPUs (AMD EPYC).", "Together these used 35 vCPU-minutes."]}}